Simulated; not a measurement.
{"formula": "K2Mg2Nb4O13", "space_group": "C2/m", "property": "Bader charges", "method": {"name": "r²SCAN, with Bader's analysis of the density", "program": "our DFT code", "known_error": "In our tests on over 100 crystals, our DFT code's and VASP's mean charges of an element differed by 0.01 e in the median, and by about 0.3 e at most, in perchlorates, where our DFT code's match a calculation with all the electrons."}, "notes": ["Sites are numbered by element in the order of the structure's list, and are given only where an element's atoms differ by 0.05 e or more.", "A Bader charge is not an oxidation state: in a salt it's usually smaller, and in an alloy it also counts how the atoms share the space.", "Our own script averages the atoms' charges, and gives any maximum of the density on a bond between two like atoms of a non-metal or metalloid to those atoms.", "The remaining notes are on the crystal's structure and ground state.", "In a wide-gap oxide of Ti, V, Nb, Ta, Mo or W, the gap in r²SCAN is typically 0 to 15% below the measured edge of absorption, by our tests."], "values": {"mean_charges_e": {"K": 0.88, "Mg": 1.76, "Nb": 2.82, "O": -1.27}, "charges_of_unlike_sites_e": {"Nb1": 2.85, "Nb2": 2.79, "O1": -1.23, "O2": -1.17, "O3": -1.22, "O4": -1.2, "O5": -1.44, "O6": -1.34, "O7": -1.29}, "mean_basin_volumes_Å3": {"K": 19.2, "Mg": 4.7, "Nb": 9.5, "O": 15.4}}, "structure": {"cell": {"a": 15.878, "b": 3.893, "c": 9.477, "beta": 99.41}, "sites": [["K", "4i", 0.4466, 0, 0.2468], ["Mg", "4i", 0.2374, 0, 0.7645], ["Nb", "4i", 0.1211, 0, 0.0808], ["Nb", "4i", 0.1632, 0, 0.4314], ["O", "2a", 0, 0, 0], ["O", "4i", 0.0671, 0, 0.2997], ["O", "4i", 0.1312, 0, 0.6069], ["O", "4i", 0.1652, 0, 0.9179], ["O", "4i", 0.2268, 0, 0.2406], ["O", "4i", 0.2994, 0, 0.5673], ["O", "4i", 0.3702, 0, 0.887]], "relaxed_in": "r²SCAN", "starting_structure": "a calculated one from the Open Quantum Materials Database"}, "ground_state": {"method": "r²SCAN", "program": "our DFT code", "energy_above_hull_meV_per_atom": 12, "magnetic_order": "none"}, "run_times": {"this_property": ["Our DFT code, r²SCAN single point with Bader charges (21 atoms, 144 k-points): 20 s on 16 vCPUs (Intel Xeon)."]}}